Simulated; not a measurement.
{"formula": "ScCo3Si2", "space_group": "P6/mmm", "property": "optical response and colour of a metal", "method": {"name": "r²SCAN", "program": "dft", "known_error": "In our tests on 21 metals, its reflectance near 633 nm missed the measured one by 4 percentage points in the median, but by 19 to 28 in copper, TiN and AuAl₂, and in an earlier test by 38 in VN."}, "notes": ["The spectrum is that of independent particles, without local fields or spin–orbit coupling. The free electrons' damping isn't calculated, but taken as 0.1 eV. The transitions between bands are smeared by 0.1 eV, and their lifetimes, which would smooth peaks and dips, are left out.", "A reflectance is a flat surface's at normal incidence, and the colour is that of its mirror reflection in daylight. They and ε are means over polarisations. The film is free-standing and has that mean ε, and the sunlight is AM1.5G. The sphere is far smaller than the wavelength, and a value for a range is a mean over photon energy.", "The lowest plasmon is taken as the first energy at which ε₁ rises through zero with an ε₂ under 2, or under 5 if that zero is sharp. The strongest peak of energy loss can lie far higher. Over 8 eV ε₁ often grazes zero, so the plasmon can be many eV wide, and another zero could have counted. Its energy hasn't been tested against measurement.", "The remaining notes are on the crystal's structure and ground state.", "r²SCAN puts the magnetic metals Cr, Fe and Co too low in energy beside many of their compounds, so one that has been made can seem unstable, most of all where that element is among its competing phases."], "structure": {"cell": {"a": 4.992, "c": 3.496}, "sites": [["Sc", "1a", 0, 0, 0], ["Co", "3g", 0.5, 0, 0.5], ["Si", "2c", "1/3", "2/3", 0]], "relaxed_in": "r²SCAN", "starting_structure": "a calculated one from the Open Quantum Materials Database"}, "values": {"unscreened_plasma_energy_of_free_electrons_eV": 4.25, "least_unscreened_plasma_energy_over_polarisations_eV": 2.55, "polarisation_of_plasmon_and_onset": "along c", "lowest_plasmon_eV": 20.29, "interband_onset_eV": null, "reflectance_percent": {"450 nm": 47, "550 nm": 46, "633 nm": 49, "650 nm": 51}, "permittivity_at_633_nm": {"ε1": -2.2, "ε2": 12}, "interband_ε2": {"0.5 eV": 84, "0.75 eV": 35, "1 eV": 28, "1.25 eV": 21, "1.5 eV": 24, "2 eV": 12, "3 eV": 11, "5 eV": 7.3}, "plasmonic_quality_−ε1/ε2_at_633_nm": 0.18, "colour_CIELAB": {"L*": 74, "a*": 1, "b*": -1, "C*": 1}, "sunlight_absorbed_by_an_opaque_piece_percent": 42, "daylight_through_a_10_nm_film_percent": 33, "width_of_hyperbolic_range_eV": 0.0, "absorption_of_a_small_sphere_in_water_um2_per_um3": {"400 to 700 nm": 18, "700 to 1350 nm": 5.1}, "mean_interband_ε2_from_800_to_2500_nm": 32}, "ground_state": {"method": "r²SCAN", "program": "dft", "energy_above_hull_meV_per_atom": 32, "magnetic_order": "none"}, "notes_on_the_results": {"notes": ["The free electrons' plasma energy is 4.25 eV (2.5 across c and 6.4 along c). The plasmon is given for light polarised along c, where the crystal conducts best. That polarisation's ε₁ first rises through zero at 6.23 eV, but with an ε₂ of 4.1 that is too damped to count as a plasmon. With such a loss a zero counts only if its width is under a fifth of its energy, and this one's width is 3.07 eV. The lowest zero that is sharp, or has little loss, is the plasmon at 20.29 eV.", "Up to 8 eV, the mean ε₂ of the transitions between bands has a local peak of 8.5 at 6.3 eV. For light polarised along c, the ε₂ of the transitions between bands is already over 1 at 0.3 eV, the lowest energy that is looked at, so no onset is given. A clear window, in which it stays under 1 just above the plasmon, is looked for only where the plasmon lies under 5 eV.", "At 633 nm, by axis, ε is −0.60 + 10i across c and −5.3 + 16i along c. Depending on the polarisation, it reflects 44% across c and 58% along c, a contrast of 14 points.", "Between 0.5 and 5 eV, a small sphere of it in water absorbs with its most prominent peak at 3.88 eV, where its cross-section for each volume is 42 μm² per μm³ and ε is −1.5 + 8.3i for the polarisation that absorbs most. The sphere's plasmon needs ε₁ near −3.5 and a small ε₂.", "From 1.99 eV to 6.23 eV, ε₁ is negative for one polarisation and positive for another, and that is the widest of several such stretches. But to count as hyperbolic it has to be larger in size than ε₂ in both, and no such range is 0.05 eV wide. Within that stretch it comes nearest at 4.80 eV, where ε is 4.4 + 7.0i across c and −7.6 + 9.9i along c."]}, "run_times": {"this_property": ["r²SCAN single point with independent-particle optics (6 atoms, 1,053 k-points, 45 empty bands, k·p interpolation between the k-points): 8.1 min on 4 vCPUs (AMD EPYC)."]}}